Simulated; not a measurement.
{"material": "amorphous Hf₇₆Ge₂₄ oxide", "nominal_atomic_percent": {"Ge": 8.0, "Hf": 25.33, "O": 66.67}, "how_its_cells_were_made": "The learned potential PET-MAD-S 1.6 cooled 6 melts of about 100 atoms (starting temperature 4100 to 4500 K) at 89 to 98 K/ps, with its pressure corrected to DFT's, to 45% of their starting temperature, and then to 300 K in a few ps. VASP, in r²SCAN+rVV10 without spin, then relaxed each glass's atoms and volume at 0 K. Springs kept the hot anions from pairing. So fast a quench leaves more disorder than a real glass has, and the composition may really crystallise or unmix.", "cell": "Number 3 of 6. One cell's values scatter about the glass's.", "atoms_in_the_cell": {"Ge": 8, "Hf": 25, "O": 66}, "structure": {"method": "A learned potential's quench, last relaxed in r²SCAN+rVV10 by our DFT code.", "cubic_cell_side_angstrom": 10.879, "positions_angstrom": {"Ge": [[6.04, 3.01, 8.26], [2.04, 7.86, 5.25], [3.91, 10.79, 4.38], [10.8, 5.55, 5.77], [5.93, 6.29, 4.4], [5.16, 0.61, 7.01], [9.65, 8.33, 4.96], [10.72, 2.77, 3.78]], "Hf": [[0.0, 2.4, 7.65], [6.84, 9.32, 5.17], [7.03, 2.14, 0.46], [9.46, 0.13, 10.18], [9.8, 3.8, 0.49], [5.63, 5.92, 1.46], [8.35, 0.45, 2.98], [1.97, 0.69, 1.46], [0.34, 5.85, 2.46], [3.85, 8.58, 2.31], [0.53, 0.14, 5.05], [3.56, 6.17, 9.73], [3.39, 4.76, 6.73], [0.85, 8.75, 10.85], [0.41, 5.65, 9.08], [5.35, 7.95, 7.76], [4.03, 9.92, 10.07], [2.16, 3.83, 1.04], [3.63, 3.88, 3.62], [7.42, 5.61, 9.55], [9.16, 8.02, 8.18], [8.7, 7.44, 2.17], [1.26, 9.29, 7.72], [6.97, 9.28, 0.09], [3.29, 2.24, 9.5]], "O": [[0.5, 0.16, 7.07], [6.75, 1.33, 2.15], [5.13, 9.39, 0.93], [7.4, 0.38, 10.52], [8.32, 9.57, 1.67], [10.63, 9.37, 9.15], [2.34, 7.99, 3.57], [2.43, 10.43, 5.2], [5.0, 9.42, 4.07], [4.61, 1.15, 5.4], [3.91, 8.03, 9.18], [2.91, 2.47, 2.38], [10.41, 3.75, 9.46], [3.59, 0.82, 0.08], [5.03, 4.22, 2.15], [10.36, 7.25, 3.65], [0.25, 7.38, 7.86], [6.06, 7.4, 5.75], [8.63, 9.02, 6.41], [3.88, 6.86, 0.91], [3.39, 10.74, 2.73], [0.24, 3.54, 2.15], [7.13, 5.91, 3.16], [9.38, 5.48, 1.77], [7.78, 4.12, 0.13], [0.51, 8.78, 5.62], [2.15, 9.86, 9.34], [3.37, 4.11, 10.4], [0.01, 2.15, 5.52], [7.28, 7.22, 0.67], [0.68, 5.11, 0.37], [1.82, 2.36, 8.22], [1.64, 6.14, 5.6], [5.62, 9.81, 6.73], [10.6, 7.68, 1.23], [9.51, 6.72, 5.97], [7.17, 7.23, 8.31], [4.09, 0.54, 8.39], [4.95, 7.04, 3.11], [0.81, 1.2, 3.27], [0.22, 10.69, 0.6], [5.59, 2.51, 9.9], [7.21, 4.25, 8.13], [9.13, 1.88, 0.62], [2.25, 5.22, 8.32], [2.31, 5.09, 2.74], [5.56, 5.67, 10.28], [9.86, 10.07, 4.15], [2.93, 8.29, 6.7], [2.49, 9.37, 0.93], [9.62, 1.29, 8.69], [8.44, 9.19, 9.65], [4.6, 6.06, 7.78], [9.33, 6.34, 9.43], [4.36, 3.28, 7.76], [10.7, 4.61, 4.26], [2.7, 3.55, 5.32], [10.78, 4.52, 7.16], [9.12, 2.19, 3.46], [8.05, 8.21, 3.98], [1.65, 7.05, 10.08], [6.55, 1.61, 7.34], [4.8, 5.05, 5.02], [7.29, 0.18, 4.55], [1.57, 2.21, 0.08], [5.83, 9.42, 9.26]]}}, "density": {"method": "The volume that VASP's r²SCAN+rVV10 gave after the learned potential's quench.", "known_error": "It was 4% from the measured density (root mean square) in 45 oxide glasses and dense films.", "g_per_cm3": 7.87}, "thermal_conductivity": {"method": "Calculated by the harmonic theory of Allen and Feldman, in r²SCAN+rVV10 without spin, by our plane-wave PAW DFT code. That relaxed the cell's atoms again at its volume, to 0.003 eV/Å, and found its force constants by perturbation theory, at 500 eV and Γ. They were interpolated to 4×4×4 wavevectors, with the long-ranged forces of the Born charges. A mode's diffusivity sums its couplings to the others by the heat flux, and we gave that sum's delta function a Gaussian's standard deviation of 1.1 meV, which is four spacings of the lower half of the modes. The modes have Bose–Einstein statistics, and the structure is frozen at every temperature. Anharmonicity, the long free paths of sound waves, any electrons' heat and a film's interfaces are left out.", "known_error": "It usually reads low, and it failed its check on films. For about 55 bulk oxide glasses at room temperature, it gave a median 0.8 of the measured value, and 0.65 to 1.1 for eight in ten. About a quarter of those were measured as diffusivities, which we multiplied by our own heat capacities. For 19 oxide and nitride films the median was 0.8 too, but that range was 0.5 to 1.6, and it predicted the changes between one laboratory's films no better than assuming none. In–Zn and In–Ga–Zn oxides read 0.45 to 0.75, and no oxide of Hf or Zr could be checked. Other temperatures are nearly unchecked, and the cold values can be much lower still, as Si₃N₄'s was at 100 K.", "at_300_k_w_per_m_k": 0.691, "along_x_y_and_z_at_300_k_w_per_m_k": [0.665, 0.687, 0.722], "by_temperature_w_per_m_k": {"100 K": 0.344, "150 K": 0.47, "200 K": 0.567, "250 K": 0.639, "300 K": 0.691, "400 K": 0.758, "500 K": 0.796, "600 K": 0.82}}, "dielectric_response": {"method": "Perturbation theory in r²SCAN+rVV10 by our DFT code, on a shifted 2×2×2 mesh, with the ions' part from the harmonic modes at Γ. One soft mode can dominate that part in a cell.", "known_error": "These weren't themselves checked against measurements. In 356 oxide cells both constants were a median 2% above those of a method in VASP, whose static constant erred by about 25% against measured oxides. That one was 1.6 to 1.8 times too high for five of nine films with much La or Zr, and only 0.4 to 0.6 of the four highest measured constants, those of Nb₂O₅, SrTa₂O₆, LaLuO₃ and a bismuth borate.", "electronic_dielectric_constant": 3.92, "static_dielectric_constant": 14.8, "mean_born_charges_e": {"Ge": 3.63, "Hf": 4.88, "O": -2.29}}, "run_times": ["r²SCAN+rVV10 relaxation, perturbation theory with a field and Allen–Feldman sums in our DFT code (99 atoms): 817 s on 16 vCPUs (AMD EPYC)."]}